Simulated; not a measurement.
{"formula": "Y2Sc6O", "space_group": "I4/mmm", "property": "magnetic moments under pressure", "method": {"name": "r²SCAN, from cells of slightly less and more volume with the shape and atoms relaxed, at 0 K", "program": "dft", "known_error": "In our tests of r²SCAN on three strongly magnetic metals, the net moment's fall with pressure was within 12% of the measured one in two of them, but three times too small in YFe₂, and in 29 crystals whose d ln m/d ln V was 1 or more, another meta-GGA found no magnetic order in half, and typically differed by a factor of two in the rest."}, "notes": ["The remaining notes are on the crystal's structure and ground state.", "r²SCAN can give a metal moments that are too large, or that the real one lacks, and can choose the wrong order."], "caution": "Some of these results are doubtful; see the notes after them.", "values": {"log_moment_slope_with_log_volume": null, "hydrostatic_bulk_modulus_GPa": 53.4}, "structure": {"cell": {"a": 7.313, "c": 8.018}, "sites": [["Y", "4d", 0, 0.5, 0.25], ["Sc", "4e", 0, 0, 0.2865], ["Sc", "8h", 0.2158, 0.2158, 0], ["O", "2a", 0, 0, 0]], "relaxed_in": "r²SCAN", "starting_structure": "a calculated one from the Alexandria database"}, "ground_state": {"method": "r²SCAN", "program": "dft", "energy_above_hull_meV_per_atom": 112, "magnetic_order": "antiferromagnetic", "kind_of_order_is_decided_in_this_method": false}, "notes_on_the_results": {"notes": ["With 2% less and more volume (steps of 0.02 in ln V), and the shape and atoms relaxed, in the same magnetic order, the pressure changes by +1.10 and −1.04 GPa, which is a bulk modulus of 53.4 GPa. Each 1% of volume changes a by 0.36% and c by 0.29%.", "The integral of the spin density's size, which is 0.33 μB per atom, changes by −3.40% when squeezed and by +2.56% when stretched, but some spins turn over, so no slope is given.", "Its elastic constants didn't settle whether the structure is mechanically stable, and these results are for it with its symmetry kept.", "The remaining notes are on the crystal's structure and ground state.", "The crystal's relaxation began in space group Fm-3m with 9 atoms in the primitive cell, and didn't keep that symmetry.", "The magnetic order is undecided, since a start with parallel spins from this structure ends lower.", "Against the structure on which the magnetic orders were first compared, the lowest one's relaxation strains the crystal by up to 16.7% and shifts atoms by up to 0.46 Å.", "Relaxed from the crystal's structure, a start with parallel spins ends as low or lower, so the magnetic order is in doubt."]}, "run_times": {"this_property": ["r²SCAN relaxation in a fixed cell, 7 runs (18 atoms, 200 k-points, spin-polarised): from 45 s (1 step) to 1.8 min (4 steps) on 16 vCPUs (AMD EPYC), summing to 7.7 min."]}}